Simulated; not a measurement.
{"formula": "NbRuIrZn", "space_group": "F-43m", "property": "optical response and colour of a metal", "method": {"name": "r²SCAN", "program": "dft", "known_error": "In our tests on 21 metals, its reflectance near 633 nm missed the measured one by 4 percentage points in the median, but by 19 to 28 in copper, TiN and AuAl₂, and in an earlier test by 38 in VN."}, "notes": ["The spectrum is that of independent particles, without local fields or spin–orbit coupling. The free electrons' damping isn't calculated, but taken as 0.1 eV. The transitions between bands are smeared by 0.1 eV, and their lifetimes, which would smooth peaks and dips, are left out.", "A reflectance is a flat surface's at normal incidence, and the colour is that of its mirror reflection in daylight. They and ε are means over polarisations. The film is free-standing and has that mean ε, and the sunlight is AM1.5G. The sphere is far smaller than the wavelength, and a value for a range is a mean over photon energy. The dip is the lowest clear local minimum from 390 to 750 nm, and its place is only rough."], "caution": "Some of these results are doubtful; see the notes after them.", "structure": {"cell": {"a": 6.169}, "sites": [["Nb", "4a", 0, 0, 0], ["Ru", "4c", 0.25, 0.25, 0.25], ["Ir", "4d", 0.75, 0.75, 0.75], ["Zn", "4b", 0.5, 0.5, 0.5]], "relaxed_in": "r²SCAN", "starting_structure": "a calculated one from the Open Quantum Materials Database"}, "values": {"unscreened_plasma_energy_of_free_electrons_eV": null, "lowest_plasmon_eV": null, "interband_onset_eV": null, "reflectance_percent": {"450 nm": 59, "550 nm": 55, "633 nm": 55, "650 nm": 55}, "permittivity_at_633_nm": {"ε1": 24, "ε2": 29}, "dip_in_reflectance": {"wavelength_nm": 520, "reflectance_percent": 51}, "interband_ε2": {"0.5 eV": 24, "0.75 eV": 22, "1 eV": 22, "1.25 eV": 25, "1.5 eV": 28, "2 eV": 30, "3 eV": 45, "5 eV": 12}, "colour_CIELAB": {"L*": 79, "a*": 4, "b*": -3, "C*": 5}, "sunlight_absorbed_by_an_opaque_piece_percent": 44, "daylight_through_a_10_nm_film_percent": 14, "absorption_of_a_small_sphere_in_water_um2_per_um3": {"400 to 700 nm": 5.2, "700 to 1350 nm": 2.1}, "mean_interband_ε2_from_800_to_2500_nm": 24}, "ground_state": {"method": "r²SCAN", "program": "dft", "energy_above_hull_meV_per_atom": 0, "magnetic_order": "none"}, "notes_on_the_results": {"notes": ["In this method it is a semimetal, whose few free carriers depend on how the Fermi level is smeared. Their plasma energy comes out about 1.2 eV, which is too rough to count as a value, and the plasmon gets none either.", "Up to 8 eV, the mean ε₂ of the transitions between bands has local peaks of 33 at 2.1 eV and 46 at 3.0 eV. It is already over 1 at 0.3 eV, the lowest energy that is looked at, so no onset is given.", "Between 0.5 and 5 eV, a small sphere of it in water absorbs with its most prominent peak at 2.32 eV, where its cross-section for each volume is 6.7 μm² per μm³ and ε is 14 + 25i. By 5 eV that cross-section has risen further, to 41. The sphere's plasmon needs ε₁ near −3.5 and a small ε₂."]}, "run_times": {"this_property": ["r²SCAN single point with independent-particle optics (4 atoms, 1,024 k-points, 34 empty bands): 2.0 min on 4 vCPUs (AMD EPYC)."]}}